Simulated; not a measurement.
{"formula": "LaS2", "space_group": "Pnma", "property": "band gap", "method": {"name": "HSE06, without phonons or spin–orbit coupling, but for the values that name the coupling", "program": "dft", "known_error": "In our tests on 150 semiconductors to which it gave 1 to 4 eV, HSE06 missed the measured gap by 0.3 eV on average, and was up to about 1 eV too narrow in ionic ones."}, "notes": ["HSE06's band edges were sought on its k-mesh, at points where the ground state's bands lie at or near their edges, and where its own levels pointed to a narrower gap. So a place that symmetry doesn't fix is usually taken from those bands, and is only rough.", "Coordinates of k are in the reciprocal axes of the conventional cell."], "values": {"band_gap_eV": 1.3, "gap_type": "indirect", "valence_top_at": "near k = (0.4, 0, 0.47)", "conduction_bottom_at": "Γ", "least_direct_gap_eV": 1.89, "least_direct_gap_at": "Γ", "band_gap_with_spin_orbit_eV": 1.3}, "structure": {"cell": {"a": 8.183, "b": 16.423, "c": 4.165}, "sites": [["La", "8d", 0.13, 0.1117, 0.216], ["S", "4c", 0.0995, 0.25, 0.6592], ["S", "4c", 0.3939, 0.25, 0.143], ["S", "8d", 0.1255, 0.5672, 0.2378]], "relaxed_in": "r²SCAN", "starting_structure": "a measured one from the Crystallography Open Database"}, "ground_state": {"method": "r²SCAN", "program": "dft", "energy_above_hull_meV_per_atom": 0, "band_gap_eV": 0.92, "magnetic_order": "none"}, "notes_on_the_results": {"notes": ["Spin–orbit coupling doesn't change the gap in r²SCAN on this structure, and so is taken not to change HSE06's."]}, "run_times": {"this_property": ["HSE06 single point with band energies (24 atoms, 30 k-points, bands at 1 k-point): 36 s on 32 vCPUs (AMD EPYC).", "r²SCAN+SOC single point with band energies (24 atoms, 30 k-points, with a search for the band edges over many further k-points): 52 s on 16 vCPUs (AMD EPYC).", "Together these used 33 vCPU-minutes.", "Of these, the runs added for a study of the band edges with spin–orbit coupling (methods run: r²SCAN+SOC) used 14 vCPU-minutes.", "A calculation may also rest on runs that weren't added for it."]}}